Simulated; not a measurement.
{"formula": "SrTa2N4", "space_group": "Cmcm", "property": "band gap", "method": {"name": "HSE06, without phonons or spin–orbit coupling, but for the values that name the coupling", "program": "dft", "known_error": "In our tests on 150 semiconductors to which it gave 1 to 4 eV, HSE06 missed the measured gap by 0.3 eV on average, and was up to about 1 eV too narrow in ionic ones."}, "notes": ["HSE06's band edges were sought on its k-mesh, at points where the ground state's bands lie at or near their edges, and where its own levels pointed to a narrower gap. So a place that symmetry doesn't fix is usually taken from those bands, and is only rough.", "The change that spin–orbit coupling makes to the gap is from HSE06 made self-consistent with it.", "Coordinates of k are in the reciprocal axes of the conventional cell."], "values": {"band_gap_eV": 1.15, "gap_type": "indirect", "valence_top_at": "Γ", "conduction_bottom_at": "zone-boundary point k = (0, 1, 0)", "least_direct_gap_eV": 1.43, "least_direct_gap_at": "near k = (0, 0.91, 0.32)", "band_gap_with_spin_orbit_eV": 1.15, "least_direct_gap_with_spin_orbit_eV": 1.43}, "structure": {"cell": {"a": 3.131, "b": 10.521, "c": 10.651}, "sites": [["Sr", "4c", 0, 0.1102, 0.25], ["Ta", "8f", 0, 0.3648, 0.074], ["N", "4a", 0, 0, 0], ["N", "4c", 0, 0.4245, 0.25], ["N", "8f", 0, 0.2547, 0.6038]], "relaxed_in": "r²SCAN", "starting_structure": "a calculated one from the Alexandria database"}, "ground_state": {"method": "r²SCAN", "program": "dft", "energy_above_hull_meV_per_atom": 3, "band_gap_eV": 0.62, "band_gap_with_spin_orbit_eV": 0.61, "magnetic_order": "none"}, "run_times": {"this_property": ["HSE06 single point with band energies, 2 runs (14 atoms): 14 s (24 k-points, bands at 1 k-point) and 33 s (96 k-points, bands at 3 k-points) on 16 vCPUs (AMD EPYC).", "HSE06+SOC single point with band energies (14 atoms, 24 k-points, bands at 1 k-point): 83 s on 16 vCPUs (AMD EPYC).", "Together these used 35 vCPU-minutes."]}}